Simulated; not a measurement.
{"formula": "AgCd5Cl12", "space_group": "C2/m", "property": "band gap", "method": {"name": "HSE06, without phonons or spin–orbit coupling", "program": "dft", "known_error": "We have no test on such magnets, and in our tests on 44 magnetic insulators of 3d metals HSE06 missed the measured gap by 0.7 eV on average."}, "notes": ["The remaining notes are on the crystal's structure and ground state.", "r²SCAN+rVV10 can choose the wrong magnetic order, or give one to a crystal that really has none."], "caution": "The crystal's structure or ground state is in some doubt; see the notes after the results.", "values": {"band_gap_eV": 1.65, "gap_type": null, "least_direct_gap_eV": null, "sizes_of_the_largest_moments_within_atomic_spheres_μB": {"Ag": 0.43, "Cl": 0.12}}, "structure": {"cell": {"a": 6.711, "b": 11.319, "c": 11.911, "beta": 102.63}, "sites": [["Ag", "2a", 0, 0, 0], ["Cd", "2d", 0, 0.5, 0.5], ["Cd", "4g", 0, 0.3386, 0], ["Cd", "4h", 0, 0.1666, 0.5], ["Cl", "4i", 0.1211, 0, 0.3766], ["Cl", "4i", 0.3067, 0, 0.8678], ["Cl", "8j", 0.199, 0.1606, 0.1187], ["Cl", "8j", 0.1189, 0.3325, 0.3757]], "relaxed_in": "r²SCAN+rVV10", "starting_structure": "a calculated one from the Alexandria database"}, "ground_state": {"method": "r²SCAN+rVV10", "program": "dft", "energy_above_hull_meV_per_atom": 12, "band_gap_eV": 0.69, "magnetic_order": "antiferromagnetic", "kind_of_order_is_decided_in_this_method": false}, "notes_on_the_results": {"notes": ["Whether the gap is direct is left open, since the calculated cell, of 36 atoms, is nearly 6 copies of a smaller one, whose bands it folds together.", "The remaining notes are on the crystal's structure and ground state.", "The magnetic order is undecided, since the lowest states are too close to rank with confidence."]}, "run_times": {"this_property": ["HSE06 single point with band energies (36 atoms, 8 k-points, bands at 7 k-points, spin-polarised): 4.1 min on 32 vCPUs (Intel Xeon)."]}}